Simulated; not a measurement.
{"formula": "BaSr4", "space_group": "R-3m", "property": "magnetic moments under pressure", "method": {"name": "r²SCAN, from cells of slightly less and more volume with the shape and atoms relaxed, at 0 K", "program": "dft", "known_error": "In our tests of r²SCAN on three strongly magnetic metals, the net moment's fall with pressure was within 12% of the measured one in two of them, but three times too small in YFe₂, and in 29 crystals whose d ln m/d ln V was 1 or more, another meta-GGA found no magnetic order in half, and typically differed by a factor of two in the rest."}, "caution": "Some of these results are doubtful; see the notes after them.", "structure": {"cell": {"a": 4.376, "c": 53.49}, "sites": [["Ba", "3a", 0, 0, 0], ["Sr", "6c", 0, 0, 0.1993], ["Sr", "6c", 0, 0, 0.402]], "relaxed_in": "r²SCAN", "starting_structure": "a calculated one from the Materials Project"}, "values": {"log_moment_slope_with_log_volume": 0.36, "hydrostatic_bulk_modulus_GPa": 11.2}, "ground_state": {"method": "r²SCAN", "program": "dft", "energy_above_hull_meV_per_atom": 0, "magnetic_order": "antiferromagnetic"}, "notes_on_the_results": {"notes": ["With 2% less and more volume (steps of 0.02 in ln V), and the shape and atoms relaxed, in the same magnetic order, the pressure changes by +0.23 and −0.22 GPa, which is a bulk modulus of 11.2 GPa. Each 1% of volume changes a by 0.35% and c by 0.31%.", "The integral of the spin density's size, which is 0.57 μB per atom, changes by −0.83% when squeezed and by +0.62% when stretched, so d ln m/d ln V is 0.36.", "Its elastic constants didn't settle whether the structure is mechanically stable, and these results are for it with its symmetry kept.", "The remaining notes are on the crystal's structure and ground state.", "DFT often gives a metal weak moments that the real one lacks, so this one's may not be real."]}, "run_times": {"this_property": ["r²SCAN relaxation in a fixed cell, 5 runs (10 atoms, 169 k-points, spin-polarised): from 13 s to 35 s (both of those: 1 step) on 16 vCPUs, summing to 1.8 min."]}}